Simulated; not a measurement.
{"series": "Core levels of the products of the adsorption of the compounds MF6 on bare α-Al₂O₃(0001)", "what_changes": "the central atom M", "about": "These values are gathered from the members' own records, and the series may have further members that aren't given here. A pair of members is compared in the methods that have both. The methods disagree on it if two put it in opposite orders, each by more than any stated margin, and it's otherwise too close to tell if one is within that margin. Signs are counted likewise. A percentage is null where the mean size is within the margin. Agreement between methods doesn't show that they're right.", "quantities": [{"quantity": "shift of the named atom's line from the free molecule's, in eV", "methods_and_checks": ["Plane-wave PAW DFT in VASP 6.6.1, as the difference of total energies with and without a core hole, corrected on a surface for the hole's periodic images. Each functional takes the same structure, which r²SCAN+rVV10 in our DFT code relaxed, mostly from a learned potential's proposal. Each element's binding energies are tied to one measured line, so the functionals' agreement on their size shows little, and it's their changes between members that test them. The runs have a frozen core, and on our test molecules r²SCAN's 2p shifts of Al, Si, P and S were on average 6 to 7% larger than all-electron PySCF's, by up to 0.6 eV, and some metals' were off by as large a share or more. A small shift whose initial- and final-state parts nearly cancel can be off by a larger one. A member with unlike atoms of an element gives the sort that its note names. Unless the quantity names an element, that atom can be of another element from one member to the next, as the one that binds comes first. Outside metals each face has its own zero, its vacuum level, so a change of binding energy between faces includes that of their potentials, and spectra wouldn't show it as it stands. Members can differ in their site and coverage, and their own records have the known errors."], "members": [{"member": "MoF6", "note": "3d5/2 of Mo in F4Mo, bonded to 4 F, and to 3 O of the surface; counted from free MoF6's Mo bonded to 6 F; its own record has a doubt; its sort is unchecked against measurements. Its energy was slow to settle, probably as electrons drifted into a level that the hole pulls down, so every functional's value may include some or all of that transfer. Its values, but for PBEsol's, are from a second start, which stops sooner, with less transfer of electrons, and where a transfer is real the first may be the better.", "r²SCAN": -4.39, "HSE06": -4.42, "PBEsol": -4.31}, {"member": "WF6", "note": "4f7/2 of W in F4W, bonded to 4 F, and to 3 O of the surface; counted from free WF6's W bonded to 6 F; its own record has a doubt; its sort is unchecked against measurements. Its energy was slow to settle, probably as electrons drifted into a level that the hole pulls down, so every functional's value may include some or all of that transfer. Its values, but for PBEsol's, are from a second start, which stops sooner, with less transfer of electrons, and where a transfer is real the first may be the better.", "r²SCAN": -3.57, "HSE06": -3.63, "PBEsol": -3.5}], "agreement": {"margin": 0.1, "all methods": {"on_each_member's_sign": {"agree": 2, "disagree": 0}, "on_each_pair's_order": {"agree": 1, "disagree": 0}}, "HSE06 against r²SCAN": {"on_each_member's_sign": {"agree": 2, "disagree": 0}, "on_each_pair's_order": {"agree": 1, "disagree": 0}, "mean_difference": -0.045, "mean_absolute_difference_as_percent_of_the_mean_size": 1.1, "mean_absolute_difference_in_changes_between_members_as_percent_of_their_mean_size": 3.7}, "PBEsol against r²SCAN": {"on_each_member's_sign": {"agree": 2, "disagree": 0}, "on_each_pair's_order": {"agree": 1, "disagree": 0}, "mean_difference": 0.075, "mean_absolute_difference_as_percent_of_the_mean_size": 1.9, "mean_absolute_difference_in_changes_between_members_as_percent_of_their_mean_size": 1.2}}}, {"quantity": "F 1s binding energy from the clean face's vacuum level, in eV", "methods_and_checks": ["Plane-wave PAW DFT in VASP 6.6.1, as the difference of total energies with and without a core hole, corrected on a surface for the hole's periodic images. Each functional takes the same structure, which r²SCAN+rVV10 in our DFT code relaxed, mostly from a learned potential's proposal. Each element's binding energies are tied to one measured line, so the functionals' agreement on their size shows little, and it's their changes between members that test them. The runs have a frozen core, and on our test molecules r²SCAN's 2p shifts of Al, Si, P and S were on average 6 to 7% larger than all-electron PySCF's, by up to 0.6 eV, and some metals' were off by as large a share or more. A small shift whose initial- and final-state parts nearly cancel can be off by a larger one. A member with unlike atoms of an element gives the sort that its note names. Unless the quantity names an element, that atom can be of another element from one member to the next, as the one that binds comes first. Outside metals each face has its own zero, its vacuum level, so a change of binding energy between faces includes that of their potentials, and spectra wouldn't show it as it stands. Members can differ in their site and coverage, and their own records have the known errors."], "members": [{"member": "MoF6", "note": "1s of F in F4Mo, bonded to Mo, and to Al of the surface; its sort is unchecked against measurements", "r²SCAN": 691.08, "HSE06": 691.08, "PBEsol": 691.04}, {"member": "WF6", "note": "1s of F in F4W, bonded to W, and to Al of the surface; its sort is unchecked against measurements", "r²SCAN": 691.4, "HSE06": 691.36, "PBEsol": 691.35}], "agreement": {"margin": 0.1, "all methods": {"on_each_member's_sign": {"agree": 2, "disagree": 0}, "on_each_pair's_order": {"agree": 1, "disagree": 0}}, "HSE06 against r²SCAN": {"on_each_member's_sign": {"agree": 2, "disagree": 0}, "on_each_pair's_order": {"agree": 1, "disagree": 0}, "mean_difference": -0.02, "mean_absolute_difference_as_percent_of_the_mean_size": 0.0, "mean_absolute_difference_in_changes_between_members_as_percent_of_their_mean_size": 12.5}, "PBEsol against r²SCAN": {"on_each_member's_sign": {"agree": 2, "disagree": 0}, "on_each_pair's_order": {"agree": 1, "disagree": 0}, "mean_difference": -0.045, "mean_absolute_difference_as_percent_of_the_mean_size": 0.0, "mean_absolute_difference_in_changes_between_members_as_percent_of_their_mean_size": 3.1}}}, {"quantity": "shift from the substrate's own line, of a surface atom that the species has changed, in eV", "methods_and_checks": ["Plane-wave PAW DFT in VASP 6.6.1, as the difference of total energies with and without a core hole, corrected on a surface for the hole's periodic images. Each functional takes the same structure, which r²SCAN+rVV10 in our DFT code relaxed, mostly from a learned potential's proposal. Each element's binding energies are tied to one measured line, so the functionals' agreement on their size shows little, and it's their changes between members that test them. The runs have a frozen core, and on our test molecules r²SCAN's 2p shifts of Al, Si, P and S were on average 6 to 7% larger than all-electron PySCF's, by up to 0.6 eV, and some metals' were off by as large a share or more. A small shift whose initial- and final-state parts nearly cancel can be off by a larger one. A member with unlike atoms of an element gives the sort that its note names. Unless the quantity names an element, that atom can be of another element from one member to the next, as the one that binds comes first. Outside metals each face has its own zero, its vacuum level, so a change of binding energy between faces includes that of their potentials, and spectra wouldn't show it as it stands. Members can differ in their site and coverage, and their own records have the known errors."], "members": [{"member": "MoF6", "note": "1s of surface O bonded to 2 Al, and to Mo of the species; its own record has a doubt; its sort is unchecked against measurements. Its energy was slow to settle, probably as electrons drifted into a level that the hole pulls down, so every functional's value may include some or all of that transfer. Its values, but for PBEsol's, are from a second start, which stops sooner, with less transfer of electrons, and where a transfer is real the first may be the better.", "r²SCAN": 1.71, "HSE06": 1.9, "PBEsol": 1.58}, {"member": "WF6", "note": "1s of surface O bonded to 2 Al, and to W of the species; its own record has a doubt; its sort is unchecked against measurements. Its energy was slow to settle, probably as electrons drifted into a level that the hole pulls down, so every functional's value may include some or all of that transfer.", "r²SCAN": 1.78, "HSE06": 1.9, "PBEsol": 1.67}], "agreement": {"margin": 0.1, "all methods": {"on_each_member's_sign": {"agree": 2, "disagree": 0}, "on_each_pair's_order": {"agree": 0, "disagree": 0, "too_close_to_tell": 1}}, "HSE06 against r²SCAN": {"on_each_member's_sign": {"agree": 2, "disagree": 0}, "on_each_pair's_order": {"agree": 0, "disagree": 0, "too_close_to_tell": 1}, "mean_difference": 0.155, "mean_absolute_difference_as_percent_of_the_mean_size": 8.9, "mean_absolute_difference_in_changes_between_members_as_percent_of_their_mean_size": null}, "PBEsol against r²SCAN": {"on_each_member's_sign": {"agree": 2, "disagree": 0}, "on_each_pair's_order": {"agree": 0, "disagree": 0, "too_close_to_tell": 1}, "mean_difference": -0.12, "mean_absolute_difference_as_percent_of_the_mean_size": 6.9, "mean_absolute_difference_in_changes_between_members_as_percent_of_their_mean_size": null}}}]}